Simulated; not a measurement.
{"property": "migration barrier, by several methods", "host": "SiC", "host_structure": "3C", "defect": "interstitial N", "charge": 0, "unpaired_electrons": 1, "definition": "The highest point of the lowest path that was found on which the guest can travel without end in at least one direction, counted from the defect's lowest form (a form is a relaxed local minimum), at a fixed charge and spin. As for diffusion in equilibrium, the path needn't pass through that form, though a guest that starts there has to get out of it first. The guest may take a host atom's site while that atom stays beside it (within 3.3 Å for the lowest form, unless the path has a lower one, and about 4.7 Å on the way, or 0.3 Å more in the larger cell). It leaves out the energy to form the defect, and any trapping at others. That path is r²SCAN's, for travel in all three dimensions. A rough first look in r²SCAN tried the charges +3, +1, 0 and −1. This one was taken as the lowest of those over part of the gap. It needn't be the stable one at a given Fermi level.", "in_every_method": "The structures are r²SCAN's, in fixed supercells on the host's r²SCAN lattice, and the other methods' values are at those. A method shares the doubts of those that it builds on. There is no zero-point, thermal or spin–orbit term, and the two functionals have no added dispersion term. The number of unpaired electrons is held.", "check_against_measurements": "Only the two functionals were set against measurements of anything like this defect. The search can miss a lower form or path, which no later method would mend, and a measured barrier can include trapping or be along a harder direction.", "methods": [{"method": "r²SCAN", "program": "dft", "how": "Plane-wave PAW DFT, on the host's r²SCAN lattice, with the supercell fixed and all atoms free. Forms were relaxed from many starts and joined by climbing-image elastic bands, in r²SCAN at 420 eV, in 128 sites with one mean-value k-point. The search then went on from its low forms and hops in 250 sites with one mean-value k-point. In all it took 117 relaxations and 93 bands in r²SCAN. r²SCAN's barrier is from single points on the deciding structures, at 520 eV with 2×2×2 k-points. Those runs were made earlier, and aren't among the times below.", "known_error": "It missed 10 loosely measured barriers of interstitials, most in nitrides, by 0.43 eV on average (at worst 1.15 too low).", "barrier_eV": 2.18}, {"method": "HSE06", "program": "dft", "how": "r²SCAN's value, plus the change from r²SCAN to HSE06 in self-consistent single points, in 128 sites at 520 eV with one mean-value k-point.", "known_error": "With its own structures it did about as well as r²SCAN on those.", "barrier_eV": 2.08}, {"method": "RPA+ on r²SCAN's orbitals", "program": "dft", "how": "r²SCAN's value, plus the change from r²SCAN to exact exchange with random-phase correlation and a local short-range correction, evaluated once on r²SCAN's orbitals. That is for the whole cell of 128 sites at 500 eV, without the cores' correlation, at the one k-point (½, ½, 0).", "known_error": "It wasn't checked on this sort of defect, and was no nearer than r²SCAN to other guests' measured barriers. Another k-point moved its change by up to 0.24 eV in a test with a small gap, and by 0.03 or less in four others.", "doubts": ["Some of these results are doubtful; see the notes after them."], "barrier_eV": 2.03, "each_run_with_its_scf": ["30.9 minutes on 32 vCPUs, with 30 GiB", "36.0 minutes on 32 vCPUs, with 30 GiB"], "notes_on_the_results": {"doubts": ["r²SCAN's gap at that k-point is only 0.27 eV in one structure, and the RPA is unsure at small gaps.", "r²SCAN's own value at that k-point differs by 0.58 eV from that with the cell's usual sampling, so the defect's levels disperse or its state differs.", "The program warned of lost_moment, as given below."]}}, {"method": "RPA+ on HSE06's orbitals", "program": "dft", "how": "HSE06's value, plus the change from HSE06 to exact exchange with random-phase correlation and a local short-range correction, evaluated once on HSE06's orbitals. That is for the whole cell of 128 sites at 500 eV, without the cores' correlation, at the one k-point (½, ½, 0).", "known_error": "It wasn't checked on this sort of defect, and was no nearer than r²SCAN to other guests' measured barriers. Other k-points moved its change by up to 0.05 eV in five hops in Si and Ge.", "doubts": ["Some of these results are doubtful; see the notes after them."], "barrier_eV": 2.06, "each_run_with_its_scf": ["43.7 minutes on 60 vCPUs, with 49 GiB", "59.0 minutes on 60 vCPUs, with 49 GiB"], "notes_on_the_results": {"doubts": ["HSE06's own value at that k-point differs by 0.56 eV from that with the cell's usual sampling, so the defect's levels disperse or its state differs.", "The program warned of lost_moment, as given below."]}}, {"method": "CCSD(T) embedded in RPA+", "program": "dft", "how": "The value in RPA+ on HSE06's orbitals, plus the change when coupled cluster with singles, doubles and perturbative triples replaces it for 37 electrons on and around 1 N, 4 C and 5 Si, in the same cell and at the same k-point. It keeps about 8 to 11 virtual natural orbitals for each occupied one, with an MP2 correction for more. The rest of the crystal stays in RPA+.", "known_error": "It wasn't checked on this sort of defect, and was no nearer than r²SCAN to other guests' measured barriers. A larger region or more virtual orbitals moved it by up to 0.03 eV in five simple closed-shell hops.", "doubts": ["Some of these results are doubtful; see the notes after them."], "barrier_eV": 2.06, "each_run_with_its_scf_and_rpa": ["65.6 minutes on 60 vCPUs, with 52 GiB", "79.8 minutes on 60 vCPUs, with 52 GiB"], "notes_on_the_results": {"doubts": ["The program warned of lost_moment, as given below."]}}], "warnings_in_those_runs": {"lost_moment": "An atom or the cell lost its initial magnetic moment.", "correlation_precision": "With these settings, the correlated method runs partly below double precision."}, "structures": {"about": "r²SCAN's places in the smaller cell, in Å, of the atoms near the change, at the minimum and then at the saddle, where like atoms are paired by nearness. The saddle needn't lie beside the minimum, so the arrows needn't show a single hop, and an atom's periodic image may be nearer to the guest than the place that is shown. A star marks CCSD(T)'s region.", "unit_cell_ang": [[4.356, 0.0, 0.0], [0.0, 4.356, 0.0], [0.0, 0.0, 4.356]], "supercell_ang": [[0.0, 8.713, 8.713], [8.713, 0.0, 8.713], [8.713, 8.713, 0.0]], "atoms": ["N* 0.00 0.00 0.00 → -0.82 -0.58 -0.15", "C* 0.05 1.38 0.04 → -0.05 0.72 0.24", "Si* -1.12 -0.55 -1.13 → -1.03 -0.37 -1.76", "C* -2.22 -1.50 0.01 → -2.11 -1.35 0.24", "Si* 1.15 -0.53 1.14 → 1.13 -0.36 1.19", "C* 0.02 -1.50 -2.23 → 0.14 -1.53 -2.43", "Si* -1.14 2.06 1.18 → -1.12 1.89 1.18", "Si* 1.19 2.06 -1.15 → 1.03 1.77 -1.09", "C* -2.11 0.74 -2.12 → -2.23 0.83 -2.31", "Si* -1.08 -2.54 1.11 → -1.04 -2.52 1.19", "C 0.02 -1.50 2.24 → 0.04 -1.44 2.27", "C 2.25 -1.49 0.00 → 2.17 -1.40 0.01", "Si 1.09 -0.33 -3.24 → 1.17 -0.33 -3.36", "Si -1.07 -2.54 -3.29 → -1.07 -2.56 -3.36", "Si -1.05 1.85 -3.24 → -1.06 1.89 -3.32", "Si -3.24 -0.33 -3.25 → -3.29 -0.33 -3.32", "C 2.26 3.03 0.01 → 2.16 2.90 0.01", "C 0.02 3.03 2.25 → 0.02 2.94 2.20", "C 0.02 3.02 -2.22 → 0.00 2.92 -2.17", "C -2.21 3.02 0.01 → -2.17 2.93 0.02", "Si -3.23 -0.33 1.08 → -3.28 -0.28 1.18", "Si 1.12 -2.54 -1.10 → 1.09 -2.48 -1.10", "C -2.13 0.78 2.16 → -2.18 0.79 2.25", "Si -3.28 -2.54 -1.09 → -3.17 -2.43 -1.09", "C 2.15 0.74 2.13 → 2.22 0.76 2.22", "C 0.02 0.76 -4.34 → 0.03 0.77 -4.39", "C -2.16 -1.42 -4.35 → -2.16 -1.42 -4.39", "Si 1.12 4.07 1.11 → 1.10 4.01 1.09", "C 0.02 -3.61 0.01 → 0.01 -3.57 0.01", "C 2.17 0.78 -2.15 → 2.18 0.74 -2.18", "Si -1.08 4.07 -1.09 → -1.08 4.02 -1.08", "Si -3.23 1.85 -1.06 → -3.25 1.85 -1.09"]}, "run_times": ["r²SCAN single point, in the DFT code, 2 runs (129 atoms): 14 to 16 s each on 16 vCPUs (AMD EPYC).", "HSE06 single point, in the DFT code, 2 runs (129 atoms): 85 to 97 s each on 16 vCPUs (AMD EPYC).", "RPA+ single point on r²SCAN's orbitals, in the DFT code, 2 runs (129 atoms): 1,859 to 2,162 s each on 32 vCPUs (AMD EPYC).", "RPA+ single point on HSE06's orbitals, in the DFT code, with no result, 2 runs (129 atoms): 1,041 to 1,792 s each on 32 vCPUs (AMD EPYC, Intel Xeon).", "RPA+ single point on HSE06's orbitals, in the DFT code, 2 runs (129 atoms): 2,623 to 3,544 s each on 60 vCPUs (Intel Xeon).", "CCSD(T) within RPA+ single point on HSE06's orbitals, in the DFT code, with no result, 2 runs (129 atoms): 919 to 1,049 s each on 32 vCPUs (AMD EPYC).", "CCSD(T) within RPA+ single point on HSE06's orbitals, in the DFT code, 2 runs (129 atoms): 3,936 to 4,791 s each on 60 vCPUs (Intel Xeon)."]}